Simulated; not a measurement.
{"formula": "LiInS2", "space_group": "Pna2_1", "property": "relaxed structure and ground state", "method": {"name": "rVV10", "program": "VASP 6.6.1", "in_general": "The crystal is relaxed with density functional theory in VASP, a plane-wave PAW code, using rVV10, a nonlocal van der Waals functional, with spin. DFT starts from a learned potential's guess (PET-MAD or PET-OMat) where that lies near the starting structure, and from the starting structure too where the guess goes far. A few collinear magnetic orders are tried wherever a moment survives, and the relaxation keeps the starting symmetry unless such an order lowers it. All this is at 0 K, for perfectly ordered crystals, without zero-point energy, spin–orbit coupling or a Hubbard U. VASP gives the energies, forces and stresses, and our own optimiser moves the atoms and the cell, with the stress corrected for the finite cutoff."}, "values": {"volume_Å3_per_atom": 23.08, "density_g_per_cm3": 3.34, "formation_energy_eV_per_atom": -0.995, "band_gap_eV": 1.97, "least_direct_gap_eV": 1.97, "magnetic_order": "none"}, "structure": {"cell": {"a": 6.964, "b": 8.075, "c": 6.566}, "sites": [["Li", "4a", 0.0854, 0.1245, 0], ["In", "4a", 0.0832, 0.6255, 0.0016], ["S", "4a", 0.0845, 0.6316, 0.3844], ["S", "4a", 0.0793, 0.1187, 0.3701]], "relaxed_in": "rVV10", "starting_structure": "a measured one from the Crystallography Open Database", "before_relaxation": {"space_group": "Pna2_1", "cell": {"a": 6.887, "b": 8.05, "c": 6.474}, "sites": [["Li", "4a", 0.0912, 0.1121, 0], ["In", "4a", 0.0805, 0.6256, 0.0119], ["S", "4a", 0.0802, 0.6296, 0.3923], ["S", "4a", 0.0842, 0.1263, 0.3862]]}}, "measured": ["Measured at an unlisted temperature: a = 6.887 Å, b = 8.050 Å and c = 6.474 Å (Doklady Akademii Nauk SSSR 280, 398, 1985; COD 1508502). The relaxed volume is 2.9% larger. In the measured cell, the relaxed fractional coordinates put every atom within 0.13 Å of its measured place."], "notes_on_the_results": {"notes": ["Relaxed LiInS₂: space group Pna2_1, 16 atoms in the primitive cell, 23.08 Å³ per atom, 3.34 g/cm³", "Neighbours: Li has 4 S (2 at 2.42 and 2 at 2.43 Å) [LiS₄ tetrahedron]. In has 4 S (2 at 2.50 and 2 at 2.51 Å) [InS₄ tetrahedron]. S1 has 2 Li at 2.42 Å and 2 In at 2.50 and 2.51 Å. S2 has 2 Li at 2.43 Å and 2 In at 2.50 and 2.51 Å.", "Formation energy: −0.995 eV per atom, from bcc Li (space group Im-3m), fcc In (space group Fm-3m, not its usual form) and orthorhombic S₈ (space group Fddd).", "Magnetism: no moments survive from a start with parallel spins.", "Band gap (rVV10): 1.97 eV, direct, at Γ."]}, "run_times": {"this_calculation": ["VASP, rVV10 single point, 2 runs (16 atoms): 45 s (3×3×3 k-mesh, spin-polarised, light settings) and 63 s (72 k-points) on 32 vCPUs (AMD EPYC).", "The learned potential PET-OMat, finite-difference Hessian to precondition DFT's relaxation (16 atoms): 10 s on 4 vCPUs (Intel Xeon).", "VASP, rVV10 relaxation (16 atoms, 3×3×3 k-mesh, 3 steps): 96 s on 32 vCPUs (AMD EPYC).", "VASP, rVV10 single point with band energies (16 atoms, 36 k-points, bands at 70 k-points): 2.5 min on 32 vCPUs (Intel Xeon).", "Together these used 3.2 vCPU-hours."]}}